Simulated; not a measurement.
{"formula": "SrCa4(PO4)3F", "space_group": "P6_3", "property": "effective masses", "method": {"name": "r²SCAN without spin–orbit coupling or phonons, as the bare bands' conductivity masses, averaged over each edge's carriers at 300 K", "program": "The DFT code and BoltzTraP2 26.3.1", "known_error": "We have no test on bands as narrow as its holes', whose masses depend strongly on the functional, and whose real carriers often hop as small polarons, while in our tests the electrons' masses of 12 semiconductors were 8% off HSE06's."}, "notes": ["A carrier's mass is the harmonic mean over directions.", "The distance to the next band is the least at one k-point, among the states within 0.1 eV of the edge.", "Coordinates of k are in the reciprocal axes of the conventional cell.", "The remaining notes are on the crystal's structure and ground state.", "The gap in r²SCAN is typically 20 to 30% too narrow, by our tests."], "structure": {"cell": {"a": 9.402, "c": 6.987}, "sites": [["Sr", "2b", "1/3", "2/3", -0.0023], ["Ca", "2b", "1/3", "2/3", 0.4977], ["Ca", "6c", 0.0071, 0.2476, 0.2475], ["P", "6c", 0.0278, 0.3927, 0.7497], ["O", "6c", 0.0752, 0.3247, 0.5756], ["O", "6c", 0.0956, 0.3517, 0.9293], ["O", "6c", 0.113, 0.5817, 0.7306], ["O", "6c", 0.1597, 0.6844, 0.2636], ["F", "2a", 0, 0, 0.2686]], "relaxed_in": "r²SCAN", "starting_structure": "a calculated one from the Materials Project"}, "values": {"electron_mass_mₑ": 0.53, "electron_masses_by_direction_mₑ": {"in the ab plane": 0.53, "along c": 0.52}, "electron_density_of_states_mass_mₑ": 0.52, "effective_density_of_conduction_states_at_300_K_per_cm3": 9.3e+18, "conduction_bottom_at": "Γ", "distance_to_the_next_conduction_band_eV": 0.52, "hole_mass_mₑ": 12, "hole_masses_by_direction_mₑ": {"in the ab plane": 18, "along c": 6.7}, "hole_density_of_states_mass_mₑ": 12, "effective_density_of_valence_states_at_300_K_per_cm3": 1.1e+21, "valence_top_at": "near k = (0.2, 0.07, 0)", "distance_to_the_next_valence_band_eV": 0.0}, "ground_state": {"method": "r²SCAN", "program": "dft", "energy_above_hull_meV_per_atom": 4, "magnetic_order": "none"}, "run_times": {"this_property": ["r²SCAN single point with band energies, 5 runs (42 atoms, 36 k-points): from 23 s (bands at 20 k-points) to 4.4 min (bands at 320 k-points) on 16 vCPUs (AMD EPYC), summing to 10 min.", "r²SCAN single point with band energies (42 atoms, 36 k-points, bands at 1 k-point): 36 s on 4 vCPUs (AMD EPYC).", "BoltzTraP2, band interpolation and Boltzmann transport (42 atoms, 13 bands, 159 irreducible k-points): 5 s on 4 vCPUs (AMD EPYC).", "Together these used 2.8 vCPU-hours."]}}